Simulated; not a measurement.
{"formula": "Sr2SiO4", "space_group": "Pnma", "property": "lattice thermal conductivity", "of": {"temperature_K": 300}, "method": {"name": "harmonic phonons by finite displacements in r²SCAN", "program": "Our DFT code for the forces and phonopy 4.13 for the interpolation, with our own scripts for the force constants and sums", "known_error": "In our tests of r²SCAN, 11 of 136 crystals with a measured structure had an imaginary mode, and in 7 crystals whose lowest mode was at 20i to 73i cm⁻¹, VASP's lay within 9 cm⁻¹ of it."}, "notes": ["Wavevectors q are in the reciprocal axes of the conventional cell.", "The remaining notes are on the crystal's structure and ground state.", "A real form can lie above another if it is made at high pressure or temperature. DFT can also misrank two forms, as r²SCAN puts rutile above anatase, and hcp Co above bcc.", "The gap in r²SCAN is typically 20 to 30% too narrow, by our tests."], "caution": "Some of these results are doubtful; see the notes after them.", "structure": {"cell": {"a": 7.075, "b": 5.603, "c": 9.818}, "sites": [["Sr", "4c", 0.0036, 0.25, 0.1964], ["Sr", "4c", 0.3449, 0.25, 0.925], ["Si", "4c", 0.2788, 0.25, 0.5796], ["O", "4c", 0.0072, 0.25, 0.9262], ["O", "4c", 0.1838, 0.25, 0.4263], ["O", "8d", 0.1986, 0.0121, 0.6553]], "relaxed_in": "r²SCAN", "starting_structure": "a calculated one from the Materials Project"}, "values": {"conductivity_W_per_m_K": null}, "ground_state": {"method": "r²SCAN", "program": "our DFT code", "energy_above_hull_meV_per_atom": 6, "magnetic_order": "none"}, "notes_on_the_results": {"notes": ["No conductivity was calculated, since the Boltzmann equation needs every phonon to be real.", "There are imaginary modes at 3 of the 8 wavevectors that were calculated. The lowest calculated mode is 61i cm⁻¹ at q = (1/2, 0, 0). It has 78% of its kinetic energy on O and 21% on Sr. O moves furthest. So the crystal would distort at 0 K, unless zero-point motion prevents it. Heat can make such a structure stable, which harmonic phonons can't show.", "The remaining notes are on the crystal's structure and ground state.", "The crystal lies 6 meV per atom above another structure of this formula, one from the Materials Project in space group P2_1/c."]}, "run_times": {"this_property": ["Our DFT code, r²SCAN single point (28 atoms, 32 k-points): 21 s on 4 vCPUs (AMD EPYC).", "Our DFT code, r²SCAN single point, 109 runs: from 7 s (28 atoms, 32 k-points) to 28 s (56 atoms, 16 k-points) on 16 vCPUs (AMD EPYC), summing to 32 min.", "Our DFT code, r²SCAN DFPT permittivity and Born charges with their ground state (28 atoms, 24 k-points, 24-point k-mesh for the density and further k-points of its own for the field's response): 23 s on 16 vCPUs (AMD EPYC).", "phonopy, phonon spectrum and thermal properties from given force constants (28 atoms): 6 s on 4 vCPUs (AMD EPYC).", "phonopy, phonon density of states from given force constants (28 atoms): 3 s on 4 vCPUs (AMD EPYC).", "Together these used 8.6 vCPU-hours."]}}